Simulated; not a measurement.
{"formula": "Zn2Sn3O8", "space_group": "P6_3mc", "property": "Pockels effect", "method": {"name": "r²SCAN perturbation theory for χ⁽²⁾, the Raman tensors, the Born charges and the vibrations at Γ, in a clamped cell at 0 K and at low optical frequency", "program": "The DFT code, with our own scripts for combining those by Veithen, Gonze and Ghosez's formula", "known_error": "In our tests on ten bulk crystals with gaps over 1.5 eV in r²SCAN, a main entry was typically 16% from the measured one and 0.6 to 1.3 times it, but three or four times off against films of AlN and GaN, and other entries were rougher."}, "notes": ["r is in Voigt's notation, with x along a and z along c. Symmetry gives the entries that aren't listed, and all change sign in the inverted crystal.", "Each largest value is over all polarisations of the light and directions of the field. The field's sense, which isn't given, is the one that makes r positive, and its parts' signs follow that.", "A field E changes the refractive index n by −n³rE/2.", "r²SCAN can make the gap of an oxide of Zn far too narrow and the electrons' response too large, as in our tests it made ZnO's d₃₃ three times what Zu et al. (arXiv:2304.14532) measured.", "Where a cation has a lone pair, as Pb, Bi and Sn can, r²SCAN can greatly overstate the polar distortion, as it did in PbTiO₃ and Sn₂P₂S₆.", "The values leave out spin–orbit coupling.", "The remaining notes are on the crystal's structure and ground state.", "The gap of an oxide of Zn, Cd, In or tetravalent Sn in r²SCAN is often half the real one."], "caution": "The crystal's structure or ground state is in some doubt; see the notes after the results.", "values": {"largest_r_pm_per_V": 1.28, "largest_n3r_pm_per_V": 8.74, "largest_n3r_over_the_permittivity_along_the_field_pm_per_V": 0.77, "of_the_largest_r": {"light_polarised": "along c", "field": "along c", "electrons_part_pm_per_V": 0.32, "ions_part_pm_per_V": 0.96, "clamped_permittivity_along_the_field": 11.4, "vibrations_that_give_most": [{"frequency_cm-1": 151, "part_pm_per_V": 0.82, "kinetic_energy": "86% on Zn"}, {"frequency_cm-1": 644, "part_pm_per_V": 0.42, "kinetic_energy": "99% on O"}, {"frequency_cm-1": 427, "part_pm_per_V": -0.4, "kinetic_energy": "91% on O"}]}, "r_pm_per_V": {"r33": 1.28, "r51": -0.59, "r13": -0.5}, "electrons_parts_pm_per_V": {"r33": 0.32, "r51": -0.27, "r13": -0.23}, "ions_parts_pm_per_V": {"r33": 0.96, "r51": -0.31, "r13": -0.27}, "refractive_indices_for_light_polarised": {"across c": 2.052, "along c": 1.895}}, "structure": {"cell": {"a": 6.249, "c": 9.31}, "sites": [["Zn", "2b", "1/3", "2/3", 0], ["Zn", "2b", "1/3", "2/3", 0.3648], ["Sn", "6c", 0.1641, 0.8359, 0.6609], ["O", "2a", 0, 0, 0.0473], ["O", "2b", "1/3", "2/3", 0.7789], ["O", "6c", 0.1661, 0.8339, 0.267], ["O", "6c", 0.484, 0.516, 0.5357]], "relaxed_in": "r²SCAN", "starting_structure": "a calculated one from the Materials Project"}, "ground_state": {"method": "r²SCAN", "program": "dft", "energy_above_hull_meV_per_atom": 84, "magnetic_order": "none"}, "notes_on_the_results": {"notes": ["The electrons' response keeps r²SCAN's own gap, which is about 2.1 eV on its k-mesh, though a mesh can miss the band edges. The cell is clamped, as above its acoustic resonances, so the part that a piezoelectric strain adds is left out.", "The product n³r is largest for about the same light and field as r.", "The ratio of n³r to the clamped permittivity along the field is largest for about the same light and field as r.", "The remaining notes are on the crystal's structure and ground state.", "Learned potentials relaxed some other structures of this formula and put them higher, and DFT didn't calculate them, so one may still be lower."]}, "run_times": {"this_property": ["r²SCAN DFPT Raman tensors and χ⁽²⁾ with their ground state (26 atoms, 48 k-points, 100-point k-mesh for the density and further k-points of its own for the field's response): 7.5 min on 16 vCPUs (Intel Xeon).", "r²SCAN DFPT Γ-point phonons, permittivity and Born charges with their ground state (26 atoms, 75 k-points, further k-points of its own for the field's response): 84 s on 16 vCPUs (AMD EPYC).", "Together these used 2.4 vCPU-hours."]}}